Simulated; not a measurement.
{"material": "amorphous SiO₂/largely crystalline HfO₂ with an oxide layer of 75% Dy and 25% Al", "family": "dipole layers between amorphous silica and largely crystalline hafnia", "design": {"dopant": "Dy", "codopant": "Al", "share": 25}, "added_cations_1e14_per_cm2": {"Al": 1.81, "Dy": 5.44}, "method": "Learned potentials made this structure. NEP89 quenched the two films, and PET-MAD relaxed them, and then, with every mass set to 25 u, melted the middle of the stack at 5000 K, held it at 3200 K for 4.5 ps, cooled it to 1400 K in 9 ps and then to 100 K, and relaxed it. r²SCAN in our DFT code at 500 eV (PAW, Γ point, dipole correction) then relaxed it for up to 12 steps, towards 0.12 eV/Å. Atoms tagged 0 stayed where the potentials put them, and those tagged 2 moved as one body. The undoped stacks' and crystalline oxides' values were calculated beforehand in our DFT code, with the same PAW files. A threshold shift is the vacuum step of a blank, which is the same stack with a layer of HfO₂, less this stack's. The learned potential is poor for open 4f shells, so it melted Y in place of Dy, and only the DFT relaxation tells the two apart. There Dy is trivalent, with its 4f electrons held in the core, so their levels are left out of the gap.", "check_against_measurements": "This method missed its check: for six elements, differences between mean shifts were 0.32 V off, where 0.25 was allowed and predicting no change gives 0.44. That supports a large change's direction, and not its size. The other quantities are unchecked. Measured with Al alone, in other stacks: +40 mV for each 10¹⁴/cm² (Suarez-Segovia et al., IEEE Electron Device Letters), and +0.12 V for 0.56 nm of its oxide (Zheng et al., IEEE Transactions on Electron Devices, 2022). Measured with Dy alone, in other stacks: about −0.25 V from a 1 nm cap, of which an unknown share reached the interface (Van Elshocht et al., Journal of Vacuum Science and Technology B 27, 209, 2009).", "limits": "There is no silicon channel, gate metal or fixed charge, and the layer was put at the interface by hand. The potentials have no explicit long-range electrostatics. PET-MAD's energies favour large dipoles more than r²SCAN's do, so it probably exaggerates differences between layers. The slab's free faces can set its gap. The melt's height is fixed by an assumed volume for each oxide, which the added thickness mostly repeats.", "note": "This is one small glass. Its step scatters from glass to glass by 0.6 to 1.2 V, depending on the layer, so only the mean of many is a prediction. A state's shares are as our DFT code divides it among the atoms, and another division would give other shares.", "caution": "Some of these results are doubtful; see the notes after them.", "zero_of_the_shifts": "The blank only adds HfO₂ to HfO₂, which should shift nothing, yet its vacuum step lies 0.26 ± 0.05 V from that of the stack with no layer, for an unknown cause. So the zero of these shifts is unsure by about that much, and those from the blank were mostly more negative than the measured ones.", "threshold_shift_of_all_cells_V": {"mean": -0.287, "standard_error": 0.082, "cells": 128, "mean_from_the_stack_with_no_layer": -0.023}, "r2SCAN": {"vacuum_step_hafnia_less_silica_eV": -2.795, "slab_gap_eV": 3.456, "highest_filled_state_shares": {"Si": 0.03, "O": 0.95, "Hf": 0.0, "Dy": 0.02, "Al": 0.0}, "lowest_empty_state_shares": {"Si": 0.0, "O": 0.39, "Hf": 0.61, "Dy": 0.0, "Al": 0.0}, "threshold_shift_V": 1.19, "largest_force_left_eV_per_angstrom": 0.064, "dopants": {"Al": {"effective_coordination_number": 4.34, "oxygen_bond_angstrom": 1.817, "share_of_its_oxygens_on_Si": 0.44, "share_of_its_oxygens_on_Hf": 0.67}, "Dy": {"effective_coordination_number": 5.3, "oxygen_bond_angstrom": 2.234, "share_of_its_oxygens_on_Si": 0.42, "share_of_its_oxygens_on_Hf": 0.71}}, "Si_O_Si_bridges": 40, "oxygens_on_one_Si": 16, "O_O_bonds": 0}, "structure_from_the_learned_potentials": {"cell_angstrom": [10.5, 10.5, 29.0], "elements": "Si Si O O Si O O Si O Si Si Si O O O O Si Si O O O O Si O O O O O Si O Si O O O O O Si O Si O Si O O O O O O O O O Si O Si Si Si Si O Si O O O O O Si Si O O O O O O Si O Hf O Hf O O O O O O O O O Hf O Hf Hf O O O O O O Hf Hf O Hf Hf O O O O O O Hf Hf O Hf Hf Hf O O Hf O Hf O O Hf O Hf O O Hf Hf O Hf O O O O O O Hf O O O O Hf O Hf O O Dy Dy O O O O O O O O O O Al Dy Dy Al O Dy O Dy", "tags": "01100001000110100010110101011010010101101011100000010111000111101101010122212111112121121221121211112112222111212221222222221211222111221122111111111111111111111111", "positions_angstrom": [[4.136, 7.156, 6.402], [1.578, 10.359, 11.687], [7.596, 2.255, 11.109], [8.192, 3.64, 8.72], [0.783, 10.255, 6.054], [3.46, 0.611, 9.086], [5.888, 6.121, 8.621], [3.832, 6.436, 11.627], [10.328, 5.417, 7.999], [1.398, 2.364, 6.548], [1.23, 7.497, 5.973], [5.42, 3.915, 14.948], [7.69, 6.576, 13.104], [1.045, 3.868, 6.124], [4.312, 2.511, 10.652], [9.166, 0.664, 8.919], [3.33, 0.616, 7.479], [4.938, 7.411, 9.018], [3.661, 4.967, 10.973], [4.761, 0.127, 6.94], [8.062, 10.119, 11.567], [6.763, 0.874, 13.39], [5.347, 4.935, 7.599], [3.146, 0.196, 11.623], [4.253, 4.158, 8.508], [4.942, 6.634, 12.724], [7.31, 9.97, 7.155], [1.257, 6.472, 10.015], [1.047, 7.177, 11.457], [4.71, 5.647, 6.283], [8.505, 3.38, 10.325], [0.608, 2.029, 7.929], [0.932, 1.259, 5.419], [0.865, 0.77, 10.496], [3.703, 7.352, 7.961], [2.045, 3.178, 9.727], [5.804, 9.42, 7.223], [5.654, 0.404, 10.936], [8.896, 5.691, 12.506], [8.168, 1.87, 6.774], [0.748, 2.202, 9.568], [9.794, 10.191, 6.65], [7.183, 5.398, 18.605], [7.59, 8.81, 14.852], [2.384, 6.847, 12.298], [0.265, 6.257, 5.53], [1.03, 7.616, 7.603], [5.348, 8.243, 6.155], [2.071, 10.156, 7.072], [5.714, 8.797, 8.727], [7.937, 3.423, 7.147], [10.068, 2.958, 10.328], [8.584, 0.428, 7.397], [4.181, 0.904, 10.545], [3.557, 3.743, 9.927], [8.819, 8.521, 15.899], [6.418, 3.913, 6.97], [10.377, 4.962, 6.437], [2.784, 7.264, 5.545], [4.266, 7.47, 10.458], [9.579, 7.072, 15.717], [8.477, 4.764, 11.222], [9.765, 1.512, 14.342], [0.256, 6.779, 8.768], [7.035, 0.82, 11.758], [10.161, 6.722, 12.142], [2.973, 2.084, 6.849], [9.535, 7.635, 9.322], [0.846, 8.879, 5.203], [9.424, 4.784, 13.762], [8.918, 4.305, 6.192], [0.27, 0.339, 14.618], [3.642, 0.39, 23.733], [10.262, 7.388, 22.269], [6.128, 2.139, 21.969], [5.862, 3.942, 18.267], [6.126, 5.638, 21.977], [2.747, 7.508, 16.263], [6.388, 3.473, 13.806], [2.044, 2.453, 17.706], [2.192, 0.253, 19.798], [4.915, 7.396, 20.026], [0.877, 9.136, 21.977], [9.991, 5.675, 18.139], [0.875, 5.639, 21.983], [8.983, 9.042, 19.508], [5.724, 7.447, 16.326], [2.349, 2.139, 23.361], [3.299, 1.558, 16.284], [8.891, 3.887, 23.738], [8.852, 2.144, 21.774], [5.003, 5.481, 14.941], [6.283, 3.689, 16.336], [3.605, 2.145, 21.777], [7.238, 0.775, 16.169], [10.262, 3.888, 22.266], [8.816, 1.92, 19.667], [9.743, 3.846, 20.007], [8.852, 5.804, 19.724], [6.122, 7.145, 14.179], [6.127, 9.137, 21.974], [5.138, 8.951, 14.337], [10.017, 0.343, 20.145], [3.603, 9.136, 21.781], [3.64, 3.888, 23.736], [8.849, 5.637, 21.781], [2.348, 5.637, 23.366], [3.597, 9.365, 19.555], [4.662, 5.702, 17.987], [6.267, 7.319, 18.304], [2.348, 9.137, 23.365], [0.315, 3.881, 17.673], [8.891, 0.391, 23.728], [8.889, 7.388, 23.74], [7.597, 9.136, 23.362], [7.062, 2.474, 18.846], [10.265, 0.388, 22.261], [6.45, 3.887, 23.787], [3.6, 5.637, 21.779], [7.599, 2.139, 23.358], [3.64, 7.387, 23.734], [5.015, 0.389, 22.263], [6.452, 0.39, 23.787], [1.2, 3.886, 23.793], [3.469, 5.888, 19.654], [7.597, 5.637, 23.364], [2.474, 7.631, 19.287], [6.236, 0.656, 17.889], [1.202, 0.389, 23.787], [1.199, 7.39, 23.797], [6.449, 7.389, 23.79], [4.69, 2.102, 17.848], [8.094, 8.443, 17.422], [9.931, 2.051, 18.035], [5.011, 3.888, 22.262], [8.851, 9.134, 21.779], [7.698, 0.117, 19.164], [10.122, 7.339, 20.182], [0.877, 2.14, 21.974], [5.012, 7.386, 22.264], [4.619, 3.998, 20.018], [4.243, 8.847, 16.212], [2.084, 5.056, 18.45], [4.853, 0.44, 20.077], [0.896, 0.387, 18.012], [3.351, 2.084, 19.632], [10.476, 9.009, 18.175], [10.026, 9.641, 15.533], [7.624, 7.547, 19.794], [9.318, 3.963, 16.286], [1.04, 8.846, 11.215], [0.983, 10.426, 13.184], [3.914, 3.232, 15.292], [1.547, 0.794, 15.576], [4.849, 0.347, 15.82], [1.056, 5.098, 16.022], [6.432, 10.293, 14.735], [8.087, 2.618, 14.928], [9.483, 9.558, 10.198], [9.912, 5.357, 15.34], [3.007, 10.095, 17.481], [3.198, 5.4, 16.207], [5.294, 9.224, 18.09], [0.966, 7.195, 17.708]]}, "structure_after_r2SCAN": {"cell_angstrom": [10.5, 10.5, 29.0], "elements": "Si Si O O Si O O Si O Si Si Si O O O O Si Si O O O O Si O O O O O Si O Si O O O O O Si O Si O Si O O O O O O O O O Si O Si Si Si Si O Si O O O O O Si Si O O O O O O Si O Hf O Hf O O O O O O O O O Hf O Hf Hf O O O O O O Hf Hf O Hf Hf O O O O O O Hf Hf O Hf Hf Hf O O Hf O Hf O O Hf O Hf O O Hf Hf O Hf O O O O O O Hf O O O O Hf O Hf O O Dy Dy O O O O O O O O O O Al Dy Dy Al O Dy O Dy", "tags": "01100001000110100010110101011010010101101011100000010111000111101101010122212111112121121221121211112112222111212221222222221211222111221122111111111111111111111111", "positions_angstrom": [[4.136, 7.156, 6.402], [1.711, 10.349, 11.572], [7.671, 2.304, 11.034], [8.192, 3.64, 8.72], [0.783, 10.255, 6.054], [3.46, 0.611, 9.086], [5.888, 6.121, 8.621], [3.873, 6.453, 11.595], [10.328, 5.417, 7.999], [1.398, 2.364, 6.548], [1.23, 7.497, 5.973], [5.675, 4.081, 14.67], [7.819, 6.685, 12.933], [1.045, 3.868, 6.124], [4.352, 2.522, 10.649], [9.166, 0.664, 8.919], [3.33, 0.616, 7.479], [4.938, 7.411, 9.018], [3.712, 4.966, 10.99], [4.761, 0.127, 6.94], [8.116, 10.134, 11.527], [6.905, 1.062, 13.261], [5.347, 4.935, 7.599], [3.273, 0.19, 11.585], [4.253, 4.158, 8.508], [5.026, 6.711, 12.63], [7.31, 9.97, 7.155], [1.308, 6.446, 9.971], [1.142, 7.196, 11.387], [4.71, 5.647, 6.283], [8.58, 3.417, 10.277], [0.608, 2.029, 7.929], [0.932, 1.259, 5.419], [0.95, 0.777, 10.44], [3.703, 7.352, 7.961], [2.084, 3.196, 9.726], [5.804, 9.42, 7.223], [5.757, 0.445, 10.825], [8.996, 5.755, 12.367], [8.168, 1.87, 6.774], [0.8, 2.222, 9.551], [9.794, 10.191, 6.65], [7.481, 5.597, 18.306], [7.804, 8.984, 14.624], [2.436, 6.847, 12.288], [0.265, 6.257, 5.53], [1.03, 7.616, 7.603], [5.348, 8.243, 6.155], [2.071, 10.156, 7.072], [5.714, 8.797, 8.727], [7.937, 3.423, 7.147], [10.127, 2.966, 10.323], [8.584, 0.428, 7.397], [4.264, 0.92, 10.491], [3.591, 3.753, 9.931], [9.039, 8.68, 15.646], [6.418, 3.913, 6.97], [10.377, 4.962, 6.437], [2.784, 7.264, 5.545], [4.223, 7.505, 10.429], [9.782, 7.23, 15.449], [8.566, 4.832, 11.108], [10.009, 1.672, 14.109], [0.256, 6.779, 8.768], [7.128, 0.879, 11.645], [10.257, 6.793, 12.085], [2.973, 2.084, 6.849], [9.558, 7.634, 9.36], [0.846, 8.879, 5.203], [9.501, 4.836, 13.624], [8.918, 4.305, 6.192], [0.474, 0.481, 14.44], [3.997, 0.609, 23.413], [10.616, 7.606, 21.949], [6.483, 2.357, 21.649], [6.169, 4.138, 17.955], [6.48, 5.856, 21.656], [3.007, 7.65, 15.988], [6.62, 3.69, 13.498], [2.322, 2.672, 17.423], [2.496, 0.487, 19.548], [5.241, 7.577, 19.745], [1.231, 9.355, 21.657], [10.271, 5.896, 17.827], [1.229, 5.857, 21.662], [9.277, 9.241, 19.216], [5.969, 7.652, 16.092], [2.704, 2.357, 23.041], [3.553, 1.749, 16.003], [9.245, 4.105, 23.418], [9.206, 2.362, 21.454], [5.287, 5.642, 14.812], [6.568, 3.793, 16.037], [3.959, 2.364, 21.457], [7.491, 0.93, 15.967], [10.616, 4.107, 21.946], [9.103, 2.109, 19.36], [10.088, 4.051, 19.672], [9.156, 6.017, 19.41], [6.29, 7.308, 13.972], [6.481, 9.356, 21.654], [5.334, 9.13, 14.118], [10.337, 0.549, 19.832], [3.957, 9.355, 21.46], [3.994, 4.106, 23.416], [9.203, 5.856, 21.461], [2.702, 5.855, 23.046], [3.881, 9.593, 19.264], [4.946, 5.874, 17.692], [6.568, 7.516, 18.039], [2.702, 9.355, 23.044], [0.568, 4.064, 17.422], [9.245, 0.609, 23.408], [9.244, 7.606, 23.419], [7.952, 9.355, 23.042], [7.331, 2.673, 18.593], [10.62, 0.607, 21.941], [6.804, 4.105, 23.467], [3.954, 5.856, 21.459], [7.953, 2.357, 23.038], [3.994, 7.606, 23.414], [5.369, 0.607, 21.943], [6.806, 0.608, 23.467], [1.554, 4.105, 23.473], [3.787, 6.091, 19.349], [7.951, 5.855, 23.044], [2.813, 7.844, 18.973], [6.487, 0.849, 17.669], [1.556, 0.608, 23.467], [1.554, 7.608, 23.477], [6.803, 7.607, 23.47], [4.951, 2.32, 17.554], [8.35, 8.608, 17.182], [10.206, 2.221, 17.743], [5.366, 4.106, 21.942], [9.206, 9.353, 21.459], [7.998, 0.319, 18.902], [10.452, 7.54, 19.866], [1.232, 2.358, 21.654], [5.366, 7.604, 21.943], [4.952, 4.207, 19.728], [4.467, 9.019, 15.971], [2.37, 5.263, 18.181], [5.167, 0.677, 19.751], [1.177, 0.584, 17.765], [3.636, 2.322, 19.327], [10.76, 9.203, 17.89], [10.23, 9.808, 15.349], [7.934, 7.74, 19.537], [9.536, 4.114, 16.096], [1.184, 8.847, 11.095], [1.122, 10.401, 13.062], [4.165, 3.404, 15.005], [1.774, 0.95, 15.363], [5.088, 0.524, 15.597], [1.273, 5.256, 15.74], [6.654, 10.451, 14.567], [8.321, 2.81, 14.634], [9.571, 9.58, 10.189], [10.099, 5.507, 15.134], [3.271, 10.287, 17.247], [3.416, 5.525, 15.968], [5.556, 9.407, 17.838], [1.256, 7.4, 17.433]]}, "notes_on_the_results": {"known_limit": "Where our DFT code holds a lanthanide's 4f shell in the core, it uses pslibrary's PAW files with an added f projector. That projector was set by agreement with VASP, so a repeat in VASP isn't wholly independent. "}, "run_times": ["melt and quench of 2 cells with the learned potential PET-MAD, 64 runs (164 atoms): 2,226 to 5,604 s each on 4 vCPUs (AMD EPYC, Intel Xeon).", "r²SCAN relaxation in our DFT code, 128 runs (164 atoms): 126 to 999 s each on 16 vCPUs (AMD EPYC, Intel Xeon).", "HSE06 single point in our DFT code, 4 runs (164 atoms): 630 to 1,630 s each on 16 vCPUs (AMD EPYC, Intel Xeon)."]}